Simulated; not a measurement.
{"formula": "CuNiCr4Se8", "space_group": "F-43m", "property": "pair of antisites", "of": {"defect": "Cu and Ni on each other's sites", "charge": 0}, "method": {"name": "r²SCAN supercell, relaxed in a fixed cell", "program": "dft", "known_error": "It wasn't checked against measurement; in our tests larger cells changed it by up to 0.52 eV, and may change it by more where the two atoms aren't neighbours or leave their sites."}, "notes": ["Two nearby atoms of unlike elements, from among Cr, Cu and Ni, were exchanged in a ferrimagnetic supercell of 56 atoms that repeats every 10.4 Å, and all atoms were relaxed in the fixed cell.", "The remaining notes are on the crystal's structure and ground state.", "Without a U, r²SCAN can turn an insulating sulfide or selenide with moments into a metal, as r²SCAN did GaV₄S₈ in our tests, though most such metals had no gap in HSE06 either.", "r²SCAN can give a metal moments that are too large, or that the real one lacks, and can choose the wrong order."], "structure": {"cell": {"a": 10.362}, "sites": [["Cu", "4a", 0, 0, 0], ["Ni", "4c", 0.25, 0.25, 0.25], ["Cr", "16e", 0.6259, 0.6259, 0.6259], ["Se", "16e", 0.3811, 0.3811, 0.3811], ["Se", "16e", 0.8676, 0.8676, 0.8676]], "relaxed_in": "r²SCAN", "starting_structure": "a calculated one from the Materials Project"}, "values": {"energy_to_exchange_two_nearby_atoms_eV": 0.09}, "ground_state": {"method": "r²SCAN", "program": "dft", "energy_above_hull_meV_per_atom": 2, "magnetic_order": "ferrimagnetic"}, "notes_on_the_results": {"notes": ["The cheapest pair is Cu–Ni (4.49 Å), whose exchange takes 0.09 eV.", "The mean distance to the atoms that were nearest to each site goes from 2.38 to 2.35 Å with Ni on Cu's site (4 Se) and from 2.35 to 2.38 Å with Cu on Ni's site (4 Se).", "The exchanged atoms' moments: Ni −1.2 μB, against −1.2 on its own site. Each is counted in a sphere whose size follows the atom's shortest bond, so part of a change can come from that. It changes the crystal's net moment by +0.22 μB.", "The swap is set against the supercell relaxed without it, which lies 0.03 eV under the undistorted crystal. A learned potential (PET-OMat) gave DFT its first guesses, and found no other low minimum by pushing the atoms around this pair, leaving aside any in which it goes back. Also relaxed: Cr–Ni (4.30 Å), 0.63 eV higher. That comparison is only on the relaxation's coarser k-points. A further pair was relaxed only with that potential, which puts Cr–Cu (4.29 Å) higher, though it can misrank them."]}, "run_times": {"this_property": ["The learned potential PET-OMat, relaxations of a supercell with an antisite pair (56 atoms, 3 defect positions): 25 s on 16 vCPUs (AMD EPYC).", "r²SCAN relaxation in a fixed cell, 3 runs (56 atoms, 3×3×3 k-mesh, spin-polarised): from 3.6 min (6 steps) to 9.2 min (8 steps) on 16 vCPUs (Intel Xeon), summing to 17 min.", "r²SCAN single point, 8 runs (spin-polarised): from 24 s (14 atoms, 8×8×8 k-mesh) to 8.3 min (56 atoms, 128 k-points) on 16 vCPUs (Intel Xeon), summing to 27 min.", "r²SCAN single point (14 atoms, 108 k-points, spin-polarised): 30 s on 4 vCPUs (Intel Xeon).", "Together these used 12 vCPU-hours.", "Its runs, timed or not, include those on the perfect crystal."]}}